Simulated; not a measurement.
{"material": "amorphous Sb₂₁Ge₁₀Te₅₉Se₁₀", "family": "infrared chalcogenide glasses", "design": {"base": "Te", "second": "Se", "second_percent": 10, "third": "Ge", "third_percent": 10, "fourth": "Sb", "fourth_percent": 21}, "nominal_atomic_percent": {"Ge": 10.0, "Sb": 21.0, "Se": 10.0, "Te": 59.0}, "method": "One cell of this glass, which learned potentials quenched from the melt and DFT then relaxed. One cell's values scatter about the glass's. The melts were cooled under a load, which was chosen to bring six trial glasses near their measured densities. So fast a quench leaves more disorder than a real glass has, and the composition may really crystallise or unmix. The cells were relaxed in r²SCAN+rVV10 at one k-point, without spin, first by VASP and then more tightly by our DFT code, which moved this cell's atoms by up to 0.05 Å. The density, the neighbours, the spectrum and HSE06's levels are our DFT code's, of the cells as it left them. The moduli, the formation energy and any dielectric constant are VASP's, of the cells as VASP had left them. A cell counts as relaxed if no force is over 0.15 eV/Å. A learned potential proposes how the ions follow a strain or a field, and directions in which it slides are pinned. That can leave one cell's modulus a fifth too high. The moduli are Voigt's averages, an upper bound. Neighbours are counted within 0.4 Å of the sum of their covalent radii but not across four-membered rings, and their means are over the atoms. The mean bond length averages each kind of bond's median. The formation energy is from the elements' crystals and molecules, whose runs had their own cutoff and k-meshes, with no correction. The electrons' responses are plain r²SCAN's. The spectrum is our DFT code's, of independent electrons on a 2×2×2 mesh, with the empty bands raised by HSE06's shift. Tauc's line is fitted where α is 100,000 to 400,000 per cm. The index is at 1550 nm, from that spectrum alone. The index leaves out the defects' absorption, below the Tauc gap or under 0.25 eV in r²SCAN. From that cut up to the foot of the range of Tauc's fit, or to 0.2 eV above the cut if that is higher, ε₂ is capped by a curve of Tauc's form, (1 − cut/E)², which is scaled to meet the spectrum there, so that ε₂ falls to zero with no step. That shape is a choice. The cut, and the share of ε₂ that the cap keeps, are the whole glass's. A nearly gapless cell's index can be a fifth from the others'. In plain r²SCAN this cell's gap is 0.30 eV at Γ, but 0.01 eV on the spectrum's mesh, so a gap at Γ overstates its band gap.", "check_against_measurements": {"summary": "Against measurements on chalcogenide films and glasses, this method's mean error, and its root-mean-square error in a change, were: density 3% low and 4% (32 cases, and 1 with no value); Young's modulus 14% low and 20% (32 cases); index 7% high and 11% (18 cases); dielectric constant κ 4% high and 24% (8 cases, and 2 with no value); Tauc gap 22% low and 29% (27 cases). Over amorphous materials of all sorts, they were 1% high and 2% for 50 bond lengths, and 1% high and 13% for 53 coordination numbers. Between like materials the Tauc gap did no better than predicting no change. There were too few cases to judge dielectric constant κ. No formation energy or thermal conductivity was compared. The check didn't have the cap on the spectrum, or our DFT code's relaxation, spectra and levels, so the errors with those are untested.", "properties": {"density": {"bar": "met", "least_change_taken_as_resolved": "10%"}, "Young's modulus": {"bar": "missed, with an error in a change of 20%, against a bar of 13% and 44% for predicting no change", "least_change_taken_as_resolved": "22%"}, "refractive index": {"bar": "missed, with an error in a change of 11%, against a bar of 3.5% and 22% for predicting no change", "least_change_taken_as_resolved": "13%"}, "mean bond length": {"bar": "missed, with an error in a change of 2.7% among films, against a bar of 2% and 22% for predicting no change", "least_change_taken_as_resolved": "4%"}, "mean coordination number": {"bar": "missed, with an error in a change of 13% (15% among films), against a bar of 10% and 69% for predicting no change", "least_change_taken_as_resolved": "17%"}}, "failed": {"Tauc gap, between like materials": "an error in a change of 29%, against a bar of 9% and 24% for predicting no change"}}, "atoms_in_the_cell": {"Ge": 10, "Sb": 20, "Se": 10, "Te": 58}, "density_g_per_cm3": 5.717, "youngs_modulus_gpa": null, "mean_coordination": 2.612, "mean_bond_length_angstrom": 2.783, "formation_energy_ev_per_atom": -0.007, "refractive_index": 4.743, "bulk_modulus_gpa": null, "shear_modulus_gpa": null, "hse06_gap_between_levels_at_gamma_ev": 0.44, "failures": ["It gave no response to a field. As VASP had left it, its gap in r²SCAN is under 0.25 eV, which is too narrow for a finite field."], "structure_from_the_learned_potential": {"cubic_cell_side_angstrom": 14.847, "positions_angstrom": {"Ge": [[12.693, 3.046, 12.736], [3.939, 5.018, 5.87], [8.618, 10.504, 6.436], [4.58, 1.608, 6.979], [3.137, 9.133, 10.321], [12.751, 9.95, 12.085], [0.732, 9.846, 10.534], [9.634, 5.088, 12.696], [7.173, 13.652, 14.718], [0.299, 4.043, 1.011]], "Sb": [[7.175, 13.98, 7.153], [1.042, 2.177, 12.109], [9.457, 7.142, 4.946], [11.413, 5.034, 9.051], [13.992, 6.029, 5.739], [9.075, 1.101, 14.773], [13.444, 7.704, 1.966], [7.05, 7.478, 14.201], [5.21, 10.068, 7.378], [7.797, 3.269, 6.261], [6.144, 11.738, 3.697], [2.036, 0.691, 1.843], [12.691, 12.444, 9.456], [1.365, 12.122, 7.203], [0.237, 11.696, 2.07], [7.87, 7.798, 10.111], [2.012, 1.551, 6.102], [9.534, 11.395, 12.971], [2.264, 6.965, 13.614], [11.44, 10.638, 4.035]], "Se": [[13.718, 1.167, 13.662], [8.495, 11.764, 0.5], [5.058, 12.565, 5.959], [11.185, 10.414, 10.299], [10.318, 2.854, 12.248], [14.19, 8.117, 11.486], [5.193, 3.904, 7.599], [6.251, 1.103, 5.315], [13.046, 6.808, 8.084], [7.031, 9.017, 5.52]], "Te": [[8.743, 0.121, 2.608], [9.627, 5.504, 0.461], [8.025, 13.676, 11.548], [0.843, 6.061, 2.617], [5.212, 0.147, 9.047], [14.527, 11.873, 12.04], [11.032, 1.874, 7.777], [11.342, 9.313, 14.154], [3.251, 3.763, 10.694], [0.341, 14.47, 8.483], [10.7, 3.103, 1.327], [13.771, 3.09, 10.362], [8.964, 5.788, 7.681], [5.402, 12.675, 12.869], [3.605, 11.593, 9.444], [5.278, 6.558, 4.281], [11.758, 5.669, 3.999], [3.093, 11.099, 3.011], [8.434, 1.501, 8.785], [2.971, 3.362, 4.163], [7.319, 5.345, 11.509], [10.305, 2.246, 5.148], [1.886, 14.58, 10.833], [2.249, 6.574, 7.138], [10.84, 9.159, 6.602], [0.24, 9.548, 0.295], [13.955, 3.262, 6.29], [12.053, 12.238, 1.433], [9.923, 8.839, 2.488], [2.526, 3.439, 14.665], [11.203, 6.705, 11.427], [6.951, 9.549, 12.298], [14.047, 9.311, 4.206], [3.386, 9.469, 12.894], [1.198, 13.538, 0.026], [5.224, 7.498, 9.116], [5.928, 1.981, 12.448], [14.392, 10.192, 8.155], [14.012, 13.315, 5.46], [10.807, 14.423, 10.832], [4.052, 0.211, 13.457], [2.991, 8.906, 5.667], [6.872, 2.868, 0.005], [13.521, 5.16, 14.13], [4.7, 5.818, 14.449], [6.446, 8.926, 1.735], [3.653, 8.773, 1.559], [14.471, 2.019, 2.502], [1.817, 6.061, 10.945], [2.089, 13.95, 4.215], [5.73, 14.131, 2.174], [8.813, 12.49, 4.692], [1.24, 3.526, 8.192], [11.632, 13.452, 13.32], [7.369, 4.796, 3.696], [11.651, 14.655, 2.759], [7.839, 11.345, 8.754], [11.548, 12.956, 6.883]]}}, "structure_relaxed_by_dft": {"cubic_cell_side_angstrom": 14.884, "positions_angstrom": {"Ge": [[12.64, 3.058, 12.707], [4.076, 5.127, 5.814], [8.706, 10.468, 6.623], [4.698, 1.762, 7.159], [3.135, 9.254, 10.384], [12.7, 9.834, 11.942], [0.721, 9.953, 10.497], [9.584, 5.108, 12.678], [7.318, 13.571, 14.689], [0.075, 4.038, 0.931]], "Sb": [[7.185, 13.964, 7.186], [0.943, 2.175, 12.119], [9.64, 7.229, 4.836], [11.399, 4.919, 8.893], [14.131, 5.968, 5.74], [9.034, 1.207, 0.217], [13.347, 7.727, 2.022], [6.907, 7.558, 14.129], [5.28, 10.092, 7.548], [7.966, 3.212, 6.191], [6.269, 11.478, 3.928], [1.893, 0.728, 1.894], [12.627, 12.54, 9.51], [1.375, 12.422, 7.352], [0.291, 11.688, 2.129], [7.922, 7.748, 10.023], [2.085, 1.644, 6.394], [9.508, 11.217, 12.889], [2.238, 7.091, 13.745], [11.802, 10.732, 4.253]], "Se": [[13.744, 1.177, 13.63], [8.551, 11.573, 0.444], [5.044, 12.452, 6.04], [11.135, 10.383, 10.212], [10.241, 2.835, 12.386], [14.265, 8.137, 11.309], [5.407, 4.073, 7.554], [6.166, 1.008, 5.415], [13.09, 6.693, 8.066], [7.094, 8.977, 5.729]], "Te": [[8.446, 0.244, 2.856], [9.39, 5.662, 0.404], [7.966, 13.666, 11.722], [0.792, 6.015, 2.521], [5.647, 0.527, 9.263], [14.354, 11.906, 12.03], [11.323, 1.269, 7.471], [11.254, 8.991, 13.906], [3.204, 3.765, 10.731], [0.276, 14.585, 8.845], [10.552, 3.323, 1.474], [13.718, 3.139, 10.3], [9.031, 5.757, 7.492], [5.479, 12.611, 12.933], [3.687, 11.711, 9.53], [5.474, 6.425, 4.05], [11.896, 5.681, 3.979], [3.09, 11.226, 2.866], [8.691, 1.309, 8.665], [2.989, 3.331, 4.33], [7.304, 5.346, 11.423], [10.489, 2.293, 4.962], [2.093, 14.61, 11.093], [2.381, 6.738, 7.088], [10.926, 9.07, 6.703], [14.878, 9.659, 0.266], [14.038, 3.219, 6.382], [12.02, 12.278, 1.56], [10.317, 9.101, 2.562], [2.25, 3.414, 14.475], [11.203, 6.585, 11.256], [6.884, 9.521, 12.073], [14.246, 9.201, 4.267], [3.219, 9.616, 12.975], [1.002, 13.653, 0.111], [5.198, 7.477, 9.161], [5.85, 1.994, 12.651], [14.486, 10.362, 8.087], [14.319, 13.606, 5.348], [10.843, 14.495, 10.967], [4.067, 0.125, 13.613], [3.1, 9.124, 5.833], [6.732, 2.826, 0.209], [13.329, 5.209, 14.104], [4.672, 5.797, 14.372], [6.106, 9.516, 1.124], [3.493, 8.665, 1.694], [14.35, 2.06, 2.618], [1.727, 6.058, 11.086], [2.174, 13.998, 4.224], [5.93, 13.851, 2.268], [8.843, 12.436, 4.85], [1.354, 3.683, 8.31], [11.658, 13.24, 13.364], [7.544, 4.607, 3.572], [11.72, 14.757, 2.594], [7.968, 11.416, 8.906], [11.592, 13.407, 6.745]]}}, "structure_as_vasp_had_left_it": {"cubic_cell_side_angstrom": 14.89, "positions_angstrom": {"Ge": [[12.636, 3.045, 12.729], [4.066, 5.132, 5.811], [8.702, 10.475, 6.61], [4.686, 1.765, 7.163], [3.146, 9.236, 10.381], [12.715, 9.839, 11.957], [0.735, 9.946, 10.515], [9.579, 5.112, 12.688], [7.333, 13.588, 14.677], [0.074, 4.043, 0.952]], "Sb": [[7.18, 13.966, 7.181], [0.939, 2.163, 12.138], [9.625, 7.217, 4.839], [11.419, 4.92, 8.901], [14.152, 6.007, 5.75], [9.054, 1.214, 0.226], [13.33, 7.722, 2.031], [6.911, 7.562, 14.141], [5.278, 10.094, 7.538], [7.959, 3.209, 6.194], [6.262, 11.481, 3.914], [1.905, 0.732, 1.904], [12.65, 12.534, 9.506], [1.392, 12.384, 7.342], [0.278, 11.692, 2.131], [7.941, 7.745, 10.018], [2.061, 1.644, 6.396], [9.515, 11.216, 12.882], [2.236, 7.076, 13.754], [11.787, 10.736, 4.254]], "Se": [[13.74, 1.161, 13.656], [8.556, 11.581, 0.438], [5.042, 12.458, 6.037], [11.148, 10.382, 10.22], [10.232, 2.833, 12.404], [14.28, 8.133, 11.341], [5.399, 4.081, 7.554], [6.159, 1.01, 5.418], [13.095, 6.716, 8.084], [7.095, 8.979, 5.705]], "Te": [[8.414, 0.272, 2.867], [9.384, 5.686, 0.407], [7.992, 13.673, 11.717], [0.789, 6.024, 2.545], [5.668, 0.556, 9.275], [14.371, 11.915, 12.036], [11.346, 1.272, 7.461], [11.266, 8.996, 13.923], [3.206, 3.746, 10.752], [0.299, 14.572, 8.823], [10.549, 3.34, 1.499], [13.715, 3.121, 10.32], [9.035, 5.757, 7.499], [5.481, 12.607, 12.935], [3.686, 11.708, 9.526], [5.451, 6.443, 4.041], [11.906, 5.686, 3.987], [3.088, 11.239, 2.884], [8.692, 1.312, 8.66], [2.991, 3.329, 4.325], [7.295, 5.352, 11.431], [10.48, 2.284, 4.95], [2.105, 14.61, 11.084], [2.371, 6.74, 7.101], [10.93, 9.084, 6.698], [0.008, 9.652, 0.267], [14.044, 3.247, 6.385], [12.036, 12.29, 1.541], [10.311, 9.095, 2.549], [2.254, 3.424, 14.502], [11.209, 6.589, 11.27], [6.895, 9.526, 12.074], [14.244, 9.216, 4.267], [3.229, 9.605, 12.977], [1.02, 13.66, 0.112], [5.211, 7.472, 9.15], [5.872, 1.989, 12.638], [14.484, 10.344, 8.103], [14.321, 13.593, 5.35], [10.847, 14.507, 10.963], [4.077, 0.122, 13.608], [3.078, 9.129, 5.824], [6.741, 2.833, 0.193], [13.332, 5.207, 14.12], [4.675, 5.788, 14.409], [6.098, 9.556, 1.098], [3.492, 8.678, 1.695], [14.346, 2.047, 2.633], [1.743, 6.056, 11.086], [2.178, 14.001, 4.24], [5.92, 13.859, 2.254], [8.84, 12.459, 4.849], [1.354, 3.685, 8.326], [11.668, 13.244, 13.362], [7.546, 4.638, 3.57], [11.754, 14.78, 2.561], [7.956, 11.406, 8.902], [11.6, 13.405, 6.742]]}}, "notes_on_the_results": {"why_null": "Values of youngs_modulus_gpa, bulk_modulus_gpa and shear_modulus_gpa that aren't known to be sound are left out."}, "run_times": ["melt and quench on a learned NEP in LAMMPS, and an anneal on PET-MAD-S 1.6, 6 runs (98 to 102 atoms): 907 to 1,454 s each on 4 vCPUs (AMD EPYC).", "r²SCAN+rVV10 relaxation in our DFT code, 6 runs (98 to 102 atoms): 89 to 369 s each on 8 vCPUs (AMD EPYC).", "r²SCAN optical spectrum and HSE06 levels in our DFT code, 6 runs (98 to 102 atoms): 133 to 160 s each on 16 vCPUs (AMD EPYC)."]}